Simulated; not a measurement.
{"formula": "CrMnCoSi", "space_group": "F-43m", "property": "relaxed structure and formation energy", "method": {"name": "r²SCAN", "program": "dft", "known_error": "On magnetic metals in our tests, it missed measured formation enthalpies by 0.08 eV per atom and volumes by 2% on average. Its competing phases and elements may have used any of our builds. Put on one zero, their energies agreed within 0.13 meV per atom in nine of ten, but about one magnetic run in fifty ended in another state."}, "notes": ["A learned potential took the relaxation's first steps, and DFT finished it. No distortion of lower symmetry was looked for, except any that an order of spins or orbitals brings, so the crystal may be unstable against one.", "The hull is built from a list of measured and predicted phases of these elements, in the same method. Most of those were relaxed by a learned potential and then loosely by DFT, which in a few left the potential's cell as it was.", "In our tests the cohesive energies of 22 transition metals missed by 0.4 eV per atom on average, and a compound carries its elements' errors in proportion.", "Our list of phases has no other structure of this formula, so none was compared.", "r²SCAN puts the magnetic metals Cr, Fe and Co too low in energy beside many of their compounds, so one that has been made can seem unstable, most of all where that element is among its competing phases. In our tests, the formation energies of CoSb, Co₂P, Zr₂Co, HfCo₂, FeGe, FeSi and Cr₃Si lay about 0.1 to 0.2 eV per atom above measured ones, but those of Pt's alloys with Cr or Fe (CrPt₃, FePt, FePt₃ and Fe₃Pt) lay about as far below.", "r²SCAN can give a metal moments that are too large, or that the real one lacks, and can choose the wrong order."], "caution": "Some of these results are doubtful; see the notes after them.", "structure": {"cell": {"a": 5.633}, "sites": [["Cr", "4a", 0, 0, 0], ["Mn", "4c", 0.25, 0.25, 0.25], ["Co", "4d", 0.75, 0.75, 0.75], ["Si", "4b", 0.5, 0.5, 0.5]], "relaxed_in": "r²SCAN", "before_relaxation": {"source": "a calculated one from the Open Quantum Materials Database", "space_group": "F-43m", "cell": {"a": 5.606}, "sites": [["Cr", "4a", 0, 0, 0], ["Mn", "4c", 0.25, 0.25, 0.25], ["Co", "4d", 0.75, 0.75, 0.75], ["Si", "4b", 0.5, 0.5, 0.5]]}}, "values": {"formation_energy_eV_per_atom": -0.237, "energy_above_hull_meV_per_atom": 116, "cohesive_energy_eV_per_atom": 4.26, "band_gap_eV": 0.0, "states_at_fermi_level_per_eV_per_atom": 0.29, "unenhanced_sommerfeld_coefficient_mJ_per_K2_per_mol_of_atoms": 0.69, "density_g_per_cm3": 7.21, "volume_Å3_per_atom": 11.17, "magnetic_order": "ferrimagnetic", "kind_of_order_is_decided_in_this_method": true, "net_moment_μB_per_formula_unit": 2.0, "dimensions_of_bonding": 3, "is_polar": false, "nearest_neighbours_Å": {"Cr–Co": 2.44, "Cr–Mn": 2.44, "Mn–Si": 2.44}, "neighbours": {"Cr": "4 Mn at 2.44 Å, 4 Co at 2.44 Å and 6 Si at 2.82 Å", "Mn": "4 Cr at 2.44 Å, 4 Si at 2.44 Å and 6 Co at 2.82 Å", "Co": "4 Cr at 2.44 Å, 4 Si at 2.44 Å and 6 Mn at 2.82 Å", "Si": "4 Mn at 2.44 Å, 4 Co at 2.44 Å and 6 Cr at 2.82 Å"}, "shortest_distances_of_other_pairs_Å": {"Cr–Cr": 3.98, "Mn–Mn": 3.98, "Co–Co": 3.98, "Si–Si": 3.98}, "lowest_mixture_of_other_formulas": [{"formula": "Co2MnSi", "space_group": "Fm-3m", "share_of_atoms": 0.5, "formation_energy_eV_per_atom": -0.49, "structure_is_from": "the Materials Project"}, {"formula": "Cr3Si", "space_group": "Pm-3n", "share_of_atoms": 0.2, "formation_energy_eV_per_atom": -0.161, "structure_is_from": "the Materials Project"}, {"formula": "Mn5Si3", "space_group": "P6_3/mcm", "share_of_atoms": 0.2, "formation_energy_eV_per_atom": -0.378, "structure_is_from": "the Materials Project"}, {"formula": "Cr", "share_of_atoms": 0.1}], "energy_above_that_mixture_meV_per_atom": 116}, "notes_on_the_results": {"notes": ["The states at the Fermi level are averaged over about 0.1 eV. Its bands overlap so little that this average may be what gives it most of them, so they and the Sommerfeld coefficient are only rough.", "The formation energy is relative to antiferromagnetic bcc Cr, antiferromagnetic δ-Mn (lower in r²SCAN than its usual form), ferromagnetic fcc Co (lower in r²SCAN than its usual form) and diamond Si.", "It has no gap, as the valence and conduction bands overlap, by at least 0.15 eV."]}, "run_times": {"relaxation_and_ground_state": ["The learned potential PET-OMat, first guess at the structure, which DFT may not use (4 atoms): 11 s on 4 vCPUs (AMD EPYC).", "r²SCAN single point, 4 runs (spin-polarised): from 24 s (4 atoms, 6×6×6 k-mesh) to 5.3 min (8 atoms, 512 k-points, light settings) on 4 vCPUs (AMD EPYC), summing to 10 min.", "r²SCAN relaxation, 2 runs (4 atoms, spin-polarised): 11 s (1,024 k-points, 5 steps) and 14 s (9×9×9 k-mesh, 6 steps) on 4 vCPUs (AMD EPYC).", "r²SCAN relaxation, 2 runs (4 atoms, 17×17×17 k-mesh, spin-polarised, 5 steps): 12 to 14 s each on 16 vCPUs (AMD EPYC).", "r²SCAN single point, 13 runs (light settings): from 6 s (4 atoms, 1,024 k-points) to 28 s (8 atoms, 512 k-points, spin-polarised) on 4 vCPUs (AMD EPYC), summing to 2.4 min.", "r²SCAN single point with band energies, 3 runs (4 atoms, 17×17×17 k-mesh, spin-polarised): from 13 s (bands at 2 k-points) to 23 s (bands at 177 k-points) on 4 vCPUs (AMD EPYC), summing to 55 s.", "r²SCAN single point with band energies (4 atoms, 17×17×17 k-mesh, bands at 516 k-points, spin-polarised): 11 s on 16 vCPUs (AMD EPYC).", "Together these used 67 vCPU-minutes."]}}